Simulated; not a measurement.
{"formula": "BaTiNb2O8", "space_group": "C2/m", "property": "elastic stiffness", "method": {"name": "r²SCAN, from the stresses under strains of about 1% with the atoms relaxed, at 0 K", "program": "dft", "known_error": "In our tests of r²SCAN on semiconductors and insulators without moments, the bulk modulus was typically 6% from the measured one (167 crystals), and the shear modulus 4%, mostly too high (57)."}, "notes": ["The constants are the independent ones, in Voigt's notation, with x along a and y in the plane of a and b.", "The first three moduli are a polycrystal's, as Hill's means of Reuss's and Voigt's bounds, and they give the sound speeds and the Debye temperature. The hydrostatic bulk modulus is a single crystal's, in the limit of zero pressure. The minimum conductivity is Cahill's estimate of what vibrations alone would carry in the same solid fully disordered, at high temperature, and isn't the crystal's.", "An elastically stable crystal can still have unstable vibrations.", "The remaining notes are on the crystal's structure and ground state.", "In a wide-gap oxide of Ti, V, Nb, Ta, Mo or W, the gap in r²SCAN is typically 0 to 15% below the measured edge of absorption, by our tests."], "caution": "Some of these results are doubtful; see the notes after them.", "values": {"bulk_modulus_GPa": 44.3, "shear_modulus_GPa": 27.2, "young_modulus_GPa": 67.7, "poisson_ratio": 0.25, "elastically_stable": true, "elastic_constants_GPa": {"C11": 55.3, "C12": 32.6, "C13": 23.5, "C22": 142, "C23": 45.5, "C33": 94.8, "C44": 35.3, "C55": 26.3, "C66": 28.2, "C15": -21.3, "C25": -7.1, "C35": -7.6, "C46": -7.6}, "density_g_per_cm3": 4.16, "hydrostatic_bulk_modulus_GPa": 33.5, "bulk_modulus_bounds_GPa": [33.5, 55.1], "shear_modulus_bounds_GPa": [23.7, 30.7], "universal_anisotropy_index": 2.1, "bulk_over_shear_modulus": 1.63, "young_moduli_along_x_y_z_GPa": [31.9, 110, 76.7], "linear_compressibilities_along_x_y_z_per_TPa": [22.9, 0.85, 6.11], "longitudinal_sound_speed_km_per_s": 4.4, "transverse_sound_speed_km_per_s": 2.56, "mean_sound_speed_km_per_s": 2.84, "debye_temperature_K": 331, "minimum_lattice_thermal_conductivity_W_per_m_K": 0.81}, "structure": {"cell": {"a": 8.95, "b": 5.871, "c": 7.594, "beta": 92.57}, "sites": [["Ba", "2a", 0, 0, 0], ["Ti", "2c", 0, 0, 0.5], ["Nb", "4i", 0.3693, 0, 0.7042], ["O", "4i", 0.2128, 0, 0.5383], ["O", "4i", 0.3032, 0, 0.9228], ["O", "8j", 0.0153, 0.2337, 0.3149]], "relaxed_in": "r²SCAN", "starting_structure": "a calculated one from the Alexandria database"}, "ground_state": {"method": "r²SCAN", "program": "dft", "energy_above_hull_meV_per_atom": 122, "magnetic_order": "none"}, "notes_on_the_results": {"notes": ["The crystal is so anisotropic that its polycrystal's bulk modulus, and what follows from that, is only a rough guide."]}, "run_times": {"this_property": ["r²SCAN relaxation in a fixed cell for the elastic constants, 9 runs (12 atoms, 96 k-points): from 7 s to 17 s (both of those: 6 steps) on 16 vCPUs (AMD EPYC), summing to 2.0 min."]}}